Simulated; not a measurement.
{"formula": "AgGeSiP3", "space_group": "Cm", "property": "surface energy and work function", "of": {"face": "(1 1 -1)", "terminations": ["2 P, with P at 0.12 Å beneath it as cut", "AgGeSi, with P at 0.66 Å beneath it as cut"]}, "method": {"name": "r²SCAN on a slab", "program": "dft", "known_error": "In our r²SCAN tests, work functions were 0.2 eV too low on average and up to 0.7 (37 faces of 16 crystals), and five elements' mean surface energies within 21% of measurement; compounds' are untested."}, "notes": ["The surface stress is rough: in our test on one face of a metal, it went from 0.8 to 1.9 N/m with the mesh and the thickness.", "The cut breaks 2.6 Ag–P (2.48 Å), 2.6 Ge–P (2.36 Å) and 2.6 Si–P (2.31 Å) bonds per nm², for the two new faces together.", "The slab's two sides differ, so its energy and stress are their means, and any pair of numbers is in the order of the terminations.", "The slab is bare and stoichiometric. A learned potential (PET-OMat) chose its cut and starting positions, from which r²SCAN relaxed it, with its middle held. A reconstruction may have been missed, and no other thickness was tried."], "caution": "Some of these results are doubtful; see the notes after them.", "values": {"mean_surface_energy_J_per_m2": 0.53, "work_function_eV": [5.83, 4.24], "mean_tensile_surface_stress_averaged_over_directions_N_per_m": 1.5, "outer_atoms_move_out_from_slab_middle_A": [{"P": 0.17}, {"Si": -0.81, "Ge": 0.5, "Ag": -0.48}]}, "structure": {"cell": {"a": 12.743, "b": 3.753, "c": 5.608, "beta": 115.89}, "sites": [["Ag", "2a", 0, 0, 0], ["Ge", "2a", 0.3336, 0, 0.3368], ["Si", "2a", 0.6635, 0, 0.665], ["P", "2a", 0.1735, 0, 0.9139], ["P", "2a", 0.5033, 0, 0.2928], ["P", "2a", 0.8218, 0, 0.5803]], "relaxed_in": "r²SCAN", "starting_structure": "a calculated one from the Open Quantum Materials Database", "slab": {"atoms": 30, "thickness_A": 15.6, "surface_cell": {"a": 6.64, "b": 6.66, "gamma": 119.0}}}, "ground_state": {"method": "r²SCAN", "program": "dft", "energy_above_hull_meV_per_atom": 22, "magnetic_order": "none"}, "notes_on_the_results": {"notes": ["Relaxing forms new P–P bonds of 2.28 Å.", "It moves P atoms by up to 1.1 Å, so the values are of a face that has rearranged, and may no longer end as it was cut.", "The remaining notes are on the crystal's structure and ground state.", "The ground state's bands, in r²SCAN, touch or overlap only slightly, and that functional can close a real gap."]}, "run_times": {"this_property": ["The learned potential PET-OMat, first guess at the structure, which DFT may not use (6 atoms): 16 s on 4 vCPUs (AMD EPYC).", "The learned potential PET-OMat, screening and relaxations of candidate slabs, 3 runs (at most 112 atoms): from 44 s (1 face) to 3.8 min (14 faces) on 16 vCPUs (AMD EPYC), summing to 5.5 min.", "r²SCAN relaxation in a fixed cell, 4 runs (cell with vacuum): from 36 s (18 atoms, 70 k-points, 6 steps) to 3.6 min (36 atoms, 30 k-points, 10 steps) on 16 vCPUs, summing to 5.6 min.", "r²SCAN single point, 2 runs: 1.9 min (6 atoms, 1,701 k-points) and 3.5 min (30 atoms, 81 k-points, cell with vacuum) on 4 vCPUs (Intel Xeon 6975P-C).", "r²SCAN single point, 5 runs: from 32 s (18 atoms, 150 k-points, cell with vacuum) to 2.0 min (36 atoms, 72 k-points, cell with vacuum) on 16 vCPUs, summing to 4.7 min.", "Together these used 4.6 vCPU-hours.", "These runs were for 4 cuts of its faces together."]}}